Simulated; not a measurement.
{"formula": "SrCaSn", "space_group": "P4/nmm", "property": "relaxed structure and formation energy", "method": {"name": "r²SCAN", "program": "dft", "known_error": "On alloys and other crystals with few anions or none in our tests, it missed measured formation enthalpies by 0.05 eV per atom and volumes by 1.5% on average. Its competing phases and elements may have used any of our builds. Put on one zero, their energies agreed within 0.13 meV per atom in nine of ten, but about one magnetic run in fifty ended in another state."}, "notes": ["A learned potential took the relaxation's first steps, and DFT finished it. No distortion of lower symmetry was looked for, except any that an order of spins or orbitals brings, so the crystal may be unstable against one.", "The values with spin–orbit coupling rest on a further run, with no atom moved. All the others leave it out.", "The hull is built from a list of measured and predicted phases of these elements, in the same method. Most of those were relaxed by a learned potential and then loosely by DFT, which in a few left the potential's cell as it was.", "The formation energy is relative to fcc Sr (ferromagnetic in r²SCAN, unlike the real metal; the moments lower that metal by about 8 meV per Sr atom), fcc Ca and grey Sn.", "With spin–orbit coupling a gap in r²SCAN is usually too narrow, so it needn't be nearer the real one than the gap without."], "caution": "Some of these results are doubtful; see the notes after them.", "values": {"formation_energy_eV_per_atom": -0.753, "energy_above_hull_meV_per_atom": 55, "cohesive_energy_eV_per_atom": 3.13, "band_gap_eV": 0.45, "gap_is_direct": false, "least_direct_gap_eV": 0.8, "density_g_per_cm3": 3.78, "volume_Å3_per_atom": 36.11, "magnetic_order": "none", "formation_energy_with_spin_orbit_eV_per_atom": -0.754, "band_gap_with_spin_orbit_eV": 0.34, "least_direct_gap_with_spin_orbit_eV": 0.69, "dimensions_of_bonding": 3, "is_polar": false, "nearest_neighbours_Å": {"Ca–Sn": 3.22, "Sr–Sn": 3.35}, "neighbours": {"Sr": "5 Sn (1 at 3.35 and 4 at 3.76 Å), 4 Ca at 3.92 Å and 4 Sr at 4.30 Å", "Ca": "4 Sn at 3.22 Å, 4 Ca at 3.62 Å and 4 Sr at 3.92 Å", "Sn": "4 Ca at 3.22 Å and 5 Sr (1 at 3.35 and 4 at 3.76 Å)"}, "lowest_mixture_of_other_formulas": [{"formula": "SrCa3Sn2", "space_group": "Pmc2_1", "share_of_atoms": 0.667, "formation_energy_eV_per_atom": -0.781, "structure_is_from": "Alexandria"}, {"formula": "Sr2Sn", "space_group": "Pnma", "share_of_atoms": 0.333, "formation_energy_eV_per_atom": -0.753, "structure_is_from": "the Materials Project"}], "energy_above_that_mixture_meV_per_atom": 19}, "measured": ["Measured on SrCaSn (Pnma): volume 35.12 Å³/atom (diffraction)."], "structure": {"origin_choice": 2, "cell": {"a": 5.117, "c": 8.274}, "sites": [["Sr", "2c", 0.25, 0.25, 0.3596], ["Ca", "2a", 0.75, 0.25, 0], ["Sn", "2c", 0.25, 0.25, 0.7647]], "relaxed_in": "r²SCAN", "before_relaxation": {"source": "a calculated one from the Alexandria database", "space_group": "P4/nmm", "origin_choice": 2, "cell": {"a": 5.112, "c": 8.328}, "sites": [["Sr", "2c", 0.25, 0.25, 0.3586], ["Ca", "2a", 0.75, 0.25, 0], ["Sn", "2c", 0.25, 0.25, 0.7625]]}}, "notes_on_the_results": {"notes": ["With a gap as narrow as this crystal's, r²SCAN can put the wrong valley lowest, as it does in Ge.", "The crystal lies 55 meV per atom above another structure of this formula, a measured one (COD 1528699) in space group Pnma. That structure has a formation energy of −0.808 eV per atom and 35.0 Å³ per atom, and is listed with 12 atoms in its primitive cell. On its own mesh of k-points, that structure's gap is 0.6 eV in r²SCAN (a full calculation, which looks between those k-points, may find it up to 1 eV narrower, or closed).", "No moments survive from a start with parallel spins.", "The band gap is indirect, from Γ to M. The least direct gap lies at a point near k = (0, 0, 0.08). Here k is in the reciprocal axes of the conventional cell.", "In r²SCAN, a gap as narrow as this crystal's is often half the real one, or less."]}, "run_times": {"relaxation_and_ground_state": ["The learned potential PET-MAD, first guess at the structure, which DFT may not use (6 atoms): 16 s on 4 vCPUs (Intel Xeon).", "r²SCAN single point, 2 runs (6 atoms, 75 k-points): 6 s and 14 s (spin-polarised) on 4 vCPUs (Intel Xeon).", "r²SCAN relaxation, 2 runs (6 atoms): 14 s (192 k-points, 2 steps) and 20 s (96 k-points, 7 steps) on 4 vCPUs (Intel Xeon).", "r²SCAN single point with band energies, 2 runs (6 atoms, 100 k-points): 9 s (bands at 6 k-points) and 18 s (bands at 65 k-points) on 4 vCPUs (Intel Xeon).", "r²SCAN+SOC single point with band energies (6 atoms, 75 k-points, bands at 11 k-points): 13 s on 4 vCPUs (Intel Xeon).", "r²SCAN+SOC single point with band energies (6 atoms, 75 k-points, with a search for the band edges over many further k-points): 9 s on 16 vCPUs (Intel Xeon).", "Together these used 9.7 vCPU-minutes."]}}